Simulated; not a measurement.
{"title": "H₂O breaking the last Si–Si back bond of (*Si)SiCl₃, on Si(100)-(2×1), with one Cl on each dimer atom (after 2 Cl₂)", "sort": "cleavage of the last back bond", "process": "chemical etching, by neutral molecules or atoms in a vacuum, with no ions, light or solvent", "equation": "(*Si)SiCl₃ + H₂O(g) → *SiH + SiCl₃(OH)(g)", "notation": "A star marks an atom that is bound to the rest of the solid, a dot a dangling bond, and (g) one molecule or atom in the gas.", "surface": "Si(100)-(2×1), with one Cl on each dimer atom. The surface had already been through (*Si)₂(*SiCl)SiCl + Cl₂(g) → (*Si)₂SiCl₂ + *SiCl₂. Then came (*Si)₂SiCl₂ + Cl₂(g) → (*Si)SiCl₃ + *SiCl. Each earlier step gave the lowest such product that a search found, whatever its barrier.", "molecules": ["H₂O, water"], "series": [{"series": "A molecule breaks one of a surface atom's bonds (the proton's relay: none; the surface: Si(100)-(2×1), with one Cl on each dimer atom; the site: 1; the bond: to *Si (a back bond); the atom's end groups: Cl₃; the atom's bonds to the solid: 1; the earlier steps: 2 × Cl₂)", "what_changes": "the etchant", "here": "H₂O"}, {"series": "A molecule breaks one of a surface atom's bonds (the etchant: H₂O; the proton's relay: none; the atom's end groups: Cl₃; the atom's bonds to the solid: 1; the earlier steps: 2 × Cl₂; the kind of bond: one to the solid)", "what_changes": "the surface and its site", "here": "Si(100)-(2×1), with one Cl on each dimer atom; site 1; (*Si)SiCl₃; bond to *Si (a back bond)"}, {"series": "A molecule breaks one of a surface atom's bonds (the etchant: H₂O; the proton's relay: none; the surface: Si(100)-(2×1), with one Cl on each dimer atom; the site: 1; the atom's end groups at first: Cl; the kind of bond: one to the solid; the earlier steps' gas: Cl₂)", "what_changes": "the number of earlier steps on that atom", "here": "2, (*Si)SiCl₃, bond to *Si (a back bond)"}, {"series": "A molecule breaks one of a surface atom's bonds (the etchant: H₂O; the proton's relay: none; the surface: Si(100)-(2×1), with one X on each dimer atom; the site: 1; the bond: to *Si (a back bond); the atom's end groups: X₃; the atom's bonds to the solid: 1; the earlier steps: 2 × X₂)", "what_changes": "the halogen X", "here": "Cl"}], "method": {"slab": "The slab was cut from the bulk crystal, with 7 atomic layers and an H-capped back. The lowest 2 layers and their H are held. For this record DFT relaxed all but the 32 held atoms of the slab's 84 (Si₅₆H₁₆Cl₁₂), in a periodic cell of 10.87 by 10.87 Å at 90° (1.18 nm²) that is 27.5 Å high. The cell's sides and the held atoms' places were set beforehand, with our DFT code, another plane-wave PAW code.", "dft": "Plane-wave PAW DFT in VASP 6.6.1, with a cutoff of 500 eV, a 2×2 mesh of k-points shifted from Γ by 0.5 and 0.5 of a step, Gaussian smearing of 0.01 eV and a dipole correction. Each gas is one molecule in a box, at the same cutoff. The PAW datasets are VASP's Cl_h, H_GW, O_GW_new and Si, whose projectors are applied in real space on slabs. Structures were converged on r²SCAN+rVV10's own forces, to 0.03 eV/Å unless a doubt says otherwise, by our optimiser, in which a learned potential only chooses the next point. Each energy is then a single point from a fresh start, with its total moment held at a whole number. Where a closed shell on a slab had orbitals that polarise easily, or a narrow gap, a start with opposed moments was tried too, and a triplet if that won, if the gap was narrow or, in r²SCAN+rVV10, if one atom had filled and empty levels close together. A molecule with a small gap was tried at other total moments. Other methods began from r²SCAN+rVV10's moments, and on a slab kept an open shell's total. The lowest state is given, and that search can miss a lower one. The values in HSE06-D3(BJ), rev-vdW-DF2 and RPBE are such single points on r²SCAN+rVV10's structures, and not those methods' own minima or saddles. RPBE has no dispersion term, so can put a state that dispersion binds, as it does a large adsorbed molecule, far too high. Short launches in RPBE start each run, seed its spins, and print the charges of r²SCAN+rVV10's orbitals, which they then hold still. Their energies and forces, of which VASP can warn, aren't used. HSE06's exact exchange is on VASP's coarser grid (PRECFOCK = Fast), which by an estimate puts about 1% of such cases off by 0.02 to 0.05 eV, or over 10% of a small value.", "search": "Paths were searched with the potential PET-MAD (PET-MAD-S 1.6, learned from r²SCAN without spin), with D3(BJ) added. From 1 choice of reacting atoms it relaxed 131 poses with the bonds half made, tried to climb from 18 of them to saddles, and drove the bonds from 10 other starts, and found 6 paths, repeats included. 2 of the lowest paths were then tried in DFT. The record gives one that runs downhill from the gas if there is one, and otherwise the lowest, preferring those without side reactions. Each saddle has a negative curvature in DFT, and was followed down on both sides. A lower path, or another reaction altogether, may exist. Any barrier between the gas and the path's start wasn't searched for in DFT. Beside those counts, a second search from 32 new starts, with another learned potential, offered DFT no further path. The lowest product was also sought by a second search, from new starts. Adsorbed forms were then sought again, by 113 relaxations on PET-MAD, this time also keeping those in which a proton passes to a base. DFT relaxed none of the new forms.", "clusters": "A value “on a cluster” is the slab's in HSE06-D3(BJ), plus the named method's less HSE06-D3(BJ)'s on H11Cl3OSi5, which is cut from each structure around the reacting atoms, with H on its 9 cut bonds. A gas is its own cluster. Those runs are PySCF's, all-electron and scalar-relativistic (X2C), with density fitting and no counterpoise correction. The functionals are in x2c-TZVPPall with added diffuse functions, and the VV10 and rVV10 terms are evaluated on densities that were converged without them. CCSD(T) is on restricted Hartree–Fock orbitals in x2c-TZVPPall, with a frozen core, and without the empty natural orbitals that MP2 and HSE06 hardly fill. MP2 adds those orbitals and the step to x2c-QZVPPall with diffuse functions, without extrapolating. Whatever the cluster leaves out, such as most of a molecule's binding by dispersion, stays the hybrid's. As a test of the cut, the change from r²SCAN+rVV10 to HSE06-D3(BJ) in the reaction energy differs by 0.17 eV between cluster and slab, or 5% of that value. In six steps of deposition, ωB97M-V's values on a cluster lay a mean 0.07 eV (6%) from its values on the whole slab in our DFT code, mostly binding more, and 0.19 eV (25%) for one adsorption.", "zero_point_terms": "They are harmonic, from the vibrations of 11 atoms at and around the reacting bonds, with all the others held. DFT's are from central differences of 0.03 Å, which soften the turning of an X–H, so that a free H₂'s or HF's reads up to about 200i cm⁻¹. "}, "known_errors": ["Where 17 saddles from the same search were set against experiments, mostly for small molecules on silicon and metals, r²SCAN+rVV10's energy from the gas was off by 0.38 eV on average (70% of their mean size), and too low in 16. Against seven measured activation energies of eliminations from silanes, halodisilanes and germanes in the gas, r²SCAN+rVV10 with zero-point terms was off by 0.18 eV on average (8%), and missed our mark on the changes between like reactions (0.28 eV off, or about 100% of their mean size). On those molecules ωB97M-V (7%) and CCSD(T) (5%) met our marks. The highest step of one atom's removal didn't predict the measured activation energies of eight whole etches of Si and SiO₂, and missed our mark. Three of those, all by halogens or their atoms, had a stage for which no path to a stable product was found, and the other five were off by 0.8 eV on average (about 80%). These checks, and any counts of repeated searches, are from calculations in our DFT code, another code. The quickest 26 of 28 steps that were searched afresh in both codes had the same sort of outcome, though in one a search found only a part of the path. Their r²SCAN+rVV10 barriers and other energies differed by a mean 0.018 eV (under 2%), and by at most 0.05 eV but for two reaction energies (0.13 and 0.28 eV), whose searches probably found different products. The other 2 weren't compared.", "In a random 44 steps with a whole barrier, a harder search from another seed moved that by a mean 0.04 eV (3%), and lowered no highest saddle by over 0.05 eV, but in two it found only a barrier 0.3 or 0.5 eV (5 or 48%) higher. Of eight with a partial or stray path, it lowered one by 1.05 eV (75% of those barriers' mean). Of 11 with no barrier, it gave a saddle in one. ", "Energies are electronic ones, extrapolated to no smearing, with no zero-point, thermal or entropy terms and no spin–orbit coupling. They hold for this slab and coverage, and the slab's size wasn't varied for this case.", "A lower adsorbed form may still lie nearby. ", "A surface that earlier steps prepared may not be in its lowest form. ", "The earlier steps leave the group in a pit, where its neighbours' new atoms can press on it, and its leaving relieves that strain. "], "doubts": ["Some of these results are doubtful; see the notes after them."], "reacting_bonds": {"mechanism_searched": "The reacting Si atom gains OH, and the Si atom from which it parts gains H.", "site_and_mechanism": "directly", "bonds_to_form": ["Si49–O85", "Si41–H86"], "bonds_to_break": ["O85–H86", "Si49–Si41"]}, "outcome": "Two saddles were found on the path.", "values": [{"quantity": "barrier, for a part of the step", "definition": "The energy of saddle 1 less that of the path's start. It's the path's largest rise from a minimum to a later saddle.", "eV": {"r²SCAN+rVV10": 0.6, "CCSD(T) on a cluster": 0.7, "HSE06-D3(BJ)": 0.63, "rev-vdW-DF2": 0.52, "RPBE": 0.29, "ωB97M-V on a cluster": 0.65}, "agreement": "The slab's 3 methods with dispersion span 0.11 eV, or 18% of r²SCAN+rVV10's value.", "zero_point_term_to_add_eV": {"r²SCAN+rVV10": -0.01}}, {"quantity": "saddle's energy from the gas, for a part of the step", "definition": "The energy of saddle 1 less that of the reactants apart. It's negative where the saddle lies below the gas's level.", "eV": {"r²SCAN+rVV10": 0.4, "CCSD(T) on a cluster": 0.61, "HSE06-D3(BJ)": 0.52, "rev-vdW-DF2": 0.36, "RPBE": 0.77, "ωB97M-V on a cluster": 0.55}, "agreement": "The slab's 3 methods with dispersion agree on the sign, and span 0.16 eV, or 40% of r²SCAN+rVV10's value. RPBE, without dispersion, has the same sign as r²SCAN+rVV10.", "zero_point_term_to_add_eV": {"r²SCAN+rVV10": 0.07}}, {"quantity": "reverse barrier, for a part of the step", "definition": "The energy of saddle 1 less that of the path's end. It's the largest such rise on the way back from the path's end.", "eV": {"r²SCAN+rVV10": 3.97, "CCSD(T) on a cluster": 4.12, "HSE06-D3(BJ)": 3.79, "rev-vdW-DF2": 3.51, "RPBE": 4.99, "ωB97M-V on a cluster": 4.06}, "agreement": "The slab's 3 methods with dispersion span 0.46 eV, or 12% of r²SCAN+rVV10's value.", "zero_point_term_to_add_eV": {"r²SCAN+rVV10": 0.05}}, {"quantity": "largest rise, for a part of the step", "definition": "Each method's own largest rise from one state to a later one, between the reactants and the products, among the states that it calculated. In r²SCAN+rVV10 it's from the path's start to saddle 1.", "eV": {"r²SCAN+rVV10": 0.6, "CCSD(T) on a cluster": 0.7, "HSE06-D3(BJ)": 0.63, "rev-vdW-DF2": 0.52, "RPBE": 0.77, "ωB97M-V on a cluster": 0.65}, "agreement": "The slab's 3 methods with dispersion span 0.11 eV, or 18% of r²SCAN+rVV10's value.", "zero_point_term_to_add_eV": {"r²SCAN+rVV10": -0.01}}, {"quantity": "adsorption energy", "definition": "The energy of the path's start less that of the reactants apart. It's negative where the gas binds, before it reacts. Only places near the reacting sites were searched.", "eV": {"r²SCAN+rVV10": -0.2, "CCSD(T) on a cluster": -0.09, "HSE06-D3(BJ)": -0.11, "rev-vdW-DF2": -0.16, "RPBE": 0.49, "ωB97M-V on a cluster": -0.1}, "agreement": "The slab's 3 methods with dispersion agree on the sign, and span 0.09 eV, or 45% of r²SCAN+rVV10's value. RPBE, without dispersion, has the opposite sign to r²SCAN+rVV10.", "zero_point_term_to_add_eV": {"r²SCAN+rVV10": 0.08}}, {"quantity": "reaction energy", "definition": "The energy of the products apart less that of the reactants apart. It's negative where the step releases energy. The surface after was relaxed from this path's end, and may not be in its lowest form.", "eV": {"r²SCAN+rVV10": -3.15, "CCSD(T) on a cluster": -3.06, "HSE06-D3(BJ)": -2.8, "rev-vdW-DF2": -2.74, "RPBE": -4.43, "ωB97M-V on a cluster": -3.06}, "agreement": "The slab's 3 methods with dispersion agree on the sign, and span 0.41 eV, or 13% of r²SCAN+rVV10's value. RPBE, without dispersion, has the same sign as r²SCAN+rVV10.", "zero_point_term_to_add_eV": {"r²SCAN+rVV10": 0.0}}, {"quantity": "reaction energy before anything leaves", "definition": "The energy of the path's end less that of the reactants apart.", "eV": {"r²SCAN+rVV10": -3.58, "CCSD(T) on a cluster": -3.51, "HSE06-D3(BJ)": -3.27, "rev-vdW-DF2": -3.15, "RPBE": -4.21, "ωB97M-V on a cluster": -3.51}, "agreement": "The slab's 3 methods with dispersion agree on the sign, and span 0.43 eV, or 12% of r²SCAN+rVV10's value. RPBE, without dispersion, has the same sign as r²SCAN+rVV10.", "zero_point_term_to_add_eV": {"r²SCAN+rVV10": 0.02}}, {"quantity": "desorption energy of what leaves", "definition": "The energy of the products apart less that of the path's end. It includes the surface's relaxation afterwards, and no barrier to it was searched for.", "eV": {"r²SCAN+rVV10": 0.43, "CCSD(T) on a cluster": 0.46, "HSE06-D3(BJ)": 0.48, "rev-vdW-DF2": 0.41, "RPBE": -0.21, "ωB97M-V on a cluster": 0.45}, "agreement": "The slab's 3 methods with dispersion agree on the sign, and span 0.07 eV, or 16% of r²SCAN+rVV10's value. RPBE, without dispersion, has the opposite sign to r²SCAN+rVV10.", "zero_point_term_to_add_eV": {"r²SCAN+rVV10": -0.02}}], "notes": ["Where two minima follow each other on the path, the saddle between them wasn't located. They can differ in conformation or in bonding.", "A separate search over sites and conformers found no product of this equation alone that lies more than 0.05 eV below this path's.", "The first search's path had its top at +0.40 eV from the reactants apart in r²SCAN+rVV10, and a saddle at which none of the step's bonds was clearly changing. So the search was repeated from another seed. That gave a path whose saddles and end reach +0.40 eV, and whose reaction energy, with any further reactions, is -3.15 eV. It was less sound or not clearly better, so this record gives the first. The first's reaction energy is -3.15 eV.", "No rate is given, since the barrier or the vibrations that were calculated don't support one."], "states": {"about": "All of these are r²SCAN+rVV10's, unless a key names another method. An atom's number is its place in the cell, and a bonded neighbour is any atom within about 1.3 times the sum of the covalent radii, which at a saddle can be a mere contact. Energies count from the surface before the step, with any arriving gas far away. An imaginary wavenumber is from DFT's curvature along a direction that the optimiser's model gave, so its size is roughly a lower limit. Stiff vibrations are the harmonic ones above 1300 cm⁻¹, of the atoms around the reacting bonds alone. A slab's gap and edges are those of the whole thin slab at its k-points, surface states and underside included, so they aren't the material's own. Those points omit Γ, so they can overstate even the slab's gap, and serve only to compare states. Where a molecule has no bound empty level, its LUMO is a state of its box. The dipole is the whole cell's, and is positive where its positive end is on top. Bader's charges are left out where their basins were doubtful, and on a slab with covalent bonds between like atoms, where their signs can mislead. Hirshfeld's are on another scale, and are usually several times smaller. ", "in_order": [{"state": "the surface before the step", "is": "a minimum", "lengths_Å": {"Si49–Si41": 2.48}, "bonded_neighbours_Å": {"Si41": "Si50 2.38, Si37 2.43, Si34 2.46, Si49 2.48", "Si49": "Cl73 2.06, Cl81 2.06, Cl83 2.07, Si41 2.48"}, "hirshfeld_charges_e": {"Si41": 0.0, "Si49": 0.23}, "gap_eV": {"r²SCAN+rVV10": 1.66, "HSE06-D3(BJ)": 2.12}, "band_edges_from_the_vacuum_eV": {"r²SCAN+rVV10": {"highest_filled": -6.32, "lowest_empty": -4.66}, "HSE06-D3(BJ)": {"highest_filled": -6.62, "lowest_empty": -4.51}}, "dipole_e_Å": -0.7}, {"state": "the arriving gas", "is": "a molecule of H₂O", "lengths_Å": {"O85–H86": 0.96}, "stiff_vibrations_per_cm": [1629, 3778, 3882], "bonded_neighbours_Å": {"O85": "H86 0.96, H87 0.96", "H86": "O85 0.96"}, "hirshfeld_charges_e": {"O85": -0.31, "H86": 0.15}, "homo_lumo_gap_eV": {"r²SCAN+rVV10": 7.19, "HSE06-D3(BJ)": 7.95}}, {"state": "the path's start", "is": "a minimum", "energy_eV": -0.2, "lengths_Å": {"Si49–O85": 4.53, "Si41–H86": 3.59, "O85–H86": 0.97, "Si49–Si41": 2.51}, "stiff_vibrations_per_cm": [1607, 3589, 3698], "bonded_neighbours_Å": {"Si41": "Si50 2.38, Si37 2.46, Si34 2.49, Si49 2.51", "Si49": "Cl81 2.05, Cl83 2.07, Cl73 2.08, Si41 2.51", "O85": "H87 0.97, H86 0.97", "H86": "O85 0.97"}, "hirshfeld_charges_e": {"Si41": 0.01, "Si49": 0.23, "O85": -0.25, "H86": 0.09}, "gap_eV": {"r²SCAN+rVV10": 1.67, "HSE06-D3(BJ)": 2.13}, "dipole_e_Å": -0.59}, {"state": "saddle 1", "is": "a saddle", "energy_eV": 0.4, "lengths_Å": {"Si49–O85": 2.86, "Si41–H86": 3.19, "O85–H86": 0.98, "Si49–Si41": 2.78}, "angles_deg": {"H86–O85–Si49": 82, "Si41–Si49–O85": 53, "O85–H86–Si41": 42, "Si49–Si41–H86": 57}, "stiff_vibrations_per_cm": [1611, 3453, 3630], "bonded_neighbours_Å": {"Si41": "Si50 2.33, Si34 2.53, Si37 2.53, Si49 2.78", "Si49": "Cl81 2.06, Cl83 2.07, Cl73 2.10, Si41 2.78", "O85": "H87 0.97, H86 0.98", "H86": "O85 0.98"}, "hirshfeld_charges_e": {"Si41": 0.05, "Si49": 0.24, "O85": -0.23, "H86": 0.09}, "gap_eV": {"r²SCAN+rVV10": 1.55, "HSE06-D3(BJ)": 2.0}, "dipole_e_Å": -0.65}, {"state": "intermediate 1", "is": "a minimum", "energy_eV": 0.26, "lengths_Å": {"Si49–O85": 2.01, "Si41–H86": 3.68, "O85–H86": 0.99, "Si49–Si41": 2.65}}, {"state": "intermediate 2", "is": "a minimum", "energy_eV": -1.86, "lengths_Å": {"Si49–O85": 1.7, "Si41–H86": 2.99, "O85–H86": 1.01, "Si49–Si41": 5.23}, "stiff_vibrations_per_cm": [1492, 2293, 2985], "bonded_neighbours_Å": {"Si41": "Si50 2.32, Si37 2.34, Si34 2.36", "Si49": "O85 1.70, Cl83 1.99, Cl73 2.00, Cl81 2.00", "O85": "H86 1.01, H87 1.05, Si49 1.70", "H86": "O85 1.01"}, "hirshfeld_charges_e": {"Si41": -0.13, "Si49": 0.42, "O85": -0.15, "H86": 0.13}, "gap_eV": {"r²SCAN+rVV10": 1.17, "HSE06-D3(BJ)": 1.55}, "dipole_e_Å": 0.08}, {"state": "saddle 2", "is": "a saddle", "energy_eV": -1.82, "lengths_Å": {"Si49–O85": 1.71, "Si41–H86": 2.27, "O85–H86": 1.05, "Si49–Si41": 4.79}, "angles_deg": {"H86–O85–Si49": 134, "Si41–Si49–O85": 15, "O85–H86–Si41": 142, "Si49–Si41–H86": 7}, "stiff_vibrations_per_cm": [1512, 2209, 2533], "bonded_neighbours_Å": {"Si41": "Si50 2.32, Si37 2.36, Si34 2.38", "Si49": "O85 1.71, Cl83 1.99, Cl81 2.01, Cl73 2.01", "O85": "H87 1.04, H86 1.05, Si49 1.71", "H86": "O85 1.05"}, "hirshfeld_charges_e": {"Si41": -0.11, "Si49": 0.41, "O85": -0.16, "H86": 0.1}, "gap_eV": {"r²SCAN+rVV10": 1.35, "HSE06-D3(BJ)": 1.74}, "dipole_e_Å": -0.07}, {"state": "the path's end", "is": "a minimum", "energy_eV": -3.58, "lengths_Å": {"Si49–O85": 1.61, "Si41–H86": 1.47, "O85–H86": 3.36, "Si49–Si41": 5.97}, "stiff_vibrations_per_cm": [2294, 3668], "bonded_neighbours_Å": {"Si41": "H86 1.47, Si37 2.33, Si50 2.33, Si34 2.35", "Si49": "O85 1.61, Cl83 2.02, Cl81 2.03, Cl73 2.03", "O85": "H87 0.97, Si49 1.61", "H86": "Si41 1.47"}, "hirshfeld_charges_e": {"Si41": 0.04, "Si49": 0.38, "O85": -0.3, "H86": -0.09}, "gap_eV": {"r²SCAN+rVV10": 1.68, "HSE06-D3(BJ)": 2.13}, "dipole_e_Å": -0.79}, {"state": "the surface after the step", "is": "a minimum", "lengths_Å": {"Si41–H86": 1.47}, "stiff_vibrations_per_cm": [2297], "bonded_neighbours_Å": {"Si41": "H86 1.47, Si37 2.32, Si50 2.33, Si34 2.35", "H86": "Si41 1.47"}, "hirshfeld_charges_e": {"Si41": 0.03, "H86": -0.09}, "gap_eV": {"r²SCAN+rVV10": 1.68, "HSE06-D3(BJ)": 2.13}, "band_edges_from_the_vacuum_eV": {"r²SCAN+rVV10": {"highest_filled": -6.24, "lowest_empty": -4.56}, "HSE06-D3(BJ)": {"highest_filled": -6.54, "lowest_empty": -4.4}}, "dipole_e_Å": -0.64}, {"state": "the leaving gas", "is": "a molecule of SiHOCl₃", "lengths_Å": {"Si49–O85": 1.62}, "stiff_vibrations_per_cm": [3835], "bonded_neighbours_Å": {"Si49": "O85 1.62, Cl73 2.02, Cl83 2.03, Cl81 2.03", "O85": "H87 0.96, Si49 1.62"}, "hirshfeld_charges_e": {"Si49": 0.4, "O85": -0.29}, "homo_lumo_gap_eV": {"r²SCAN+rVV10": 7.4, "HSE06-D3(BJ)": 7.98}}]}, "structures": {"about": "Positions in Å of the reacting groups and the atoms that hold them, with the vacuum along +z. The minima and saddles are r²SCAN+rVV10's. The slab is periodic in its plane, so two bonded atoms may be printed a cell apart.", "the path's start": "Si34 2.80 8.10 12.65; Si37 5.36 5.50 12.47; Si41 4.26 6.83 14.22; Si49 3.68 6.31 16.60; Si50 6.34 7.69 15.01; Cl73 3.39 8.31 17.09; Cl81 5.37 5.60 17.52; Cl83 2.21 5.54 17.83; O85 5.14 10.49 15.64; H86 4.61 9.84 16.14; H87 5.68 10.92 16.32", "saddle 1": "Si34 2.82 8.08 12.64; Si37 5.32 5.49 12.56; Si41 4.21 6.88 14.37; Si49 3.92 6.31 17.08; Si50 6.30 7.74 14.97; Cl73 3.81 7.96 18.37; Cl81 5.57 5.31 17.79; Cl83 2.24 5.36 17.83; O85 2.84 8.56 15.68; H86 2.04 8.32 16.19; H87 3.34 9.11 16.31", "saddle 2": "Si34 2.81 8.09 12.48; Si37 5.38 5.49 12.35; Si41 4.06 6.66 13.91; Si49 3.11 6.41 18.59; Si50 5.98 7.67 14.74; Cl73 2.68 8.11 19.56; Cl81 4.84 5.64 19.26; Cl83 1.63 5.08 18.66; O85 3.35 6.92 16.98; H86 3.36 6.42 16.06; H87 4.14 7.59 16.92", "the path's end": "Si34 2.75 8.15 12.42; Si37 5.46 5.43 12.24; Si41 4.22 6.80 13.66; Si49 2.39 6.42 19.32; Si50 5.99 7.65 14.91; Cl73 2.01 8.31 19.96; Cl81 3.68 5.57 20.63; Cl83 0.68 5.35 19.26; O85 2.98 6.41 17.82; H86 3.48 5.89 14.54; H87 3.79 6.91 17.63"}, "notes_on_the_results": {"doubts": ["The layer is crowded, with a Cl of the reacting atom 3.04 Å from another atom's, and the energies include that strain or its relief.", "Si49–Si41 parted between intermediate 1 and intermediate 2, where no saddle was located, so the saddles given are those of other parts of the step.", "At saddle 1 none of the step's own bonds is clearly forming or breaking: each is either well beyond a bond's length or little changed by the unstable mode, in which O85 moves most. So it's either a very loose saddle or that of another motion on the way, such as a group's turning. Values that rest on it are this path's, and a better path may lie lower."]}, "run_times": ["search for the lowest product with the learned potential PET-MAD and D3(BJ), 3 runs (82 to 87 atoms): 181 to 278 s each on 16 vCPUs (AMD EPYC).", "relaxations with the learned potential PET-MAD and D3(BJ) (84 atoms): 133 s on 8 vCPUs (AMD EPYC).", "search for the step's paths with the learned potential PET-MAD and D3(BJ), 2 runs (87 atoms): 5,294 to 6,813 s each on 16 vCPUs (AMD EPYC).", "starts for a second search with the learned potential PET-MAD and D3(BJ), 2 runs (87 atoms): 225 to 318 s each on 8 vCPUs (AMD EPYC).", "searches for saddles and their ends with a learned potential, and not DFT, 2 runs (87 atoms): 75 to 255 s each on one shared H100.", "first guesses at the step's saddles with the learned potential PET-MAD and D3(BJ) (87 atoms): 333 s on 16 vCPUs (AMD EPYC).", "relaxations with a learned potential, and not DFT (81 atoms): 25 s on one shared H100.", "checks of the proposed structures with the learned potential PET-MAD and D3(BJ) (87 atoms): 39 s on 8 vCPUs (AMD EPYC).", "search for adsorbed complexes with the learned potential PET-MAD and D3(BJ) (87 atoms): 368 s on 16 vCPUs (AMD EPYC).", "single points of a molecule or a capped cluster in HSE06-D3(BJ), ωB97M-V, r²SCAN+rVV10, in a triple-zeta basis, in PySCF, 9 runs (3 to 20 atoms): 12 to 214 s each on 8 vCPUs (AMD EPYC).", "CCSD(T) of a molecule or a capped cluster in a triple-zeta basis, with MP2 in a quadruple-zeta one, in PySCF, 6 runs (17 to 20 atoms): 299 to 1,334 s each on 16 vCPUs (AMD EPYC, Intel Xeon).", "CCSD(T) of a molecule or a capped cluster in a triple-zeta basis, with MP2 in a quadruple-zeta one, in PySCF, 3 runs (3 to 14 atoms): 6 to 57 s each on 8 vCPUs (AMD EPYC)."]}